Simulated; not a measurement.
{"formula": "BaAg2SiSe4", "space_group": "I222", "property": "refractive index and optical absorption", "method": {"name": "r²SCAN+rVV10 by independent particles, moved to HSE06's gap, without excitons, local fields, phonons or spin–orbit coupling", "program": "dft", "known_error": "In our tests on 54 crystals with direct gaps over 1.2 eV, it missed the refractive index measured below the gap by 3% on average, while Abbe numbers were about a quarter too high, and absorption near the edge was often only half the measured."}, "notes": ["The onsets share the error of HSE06's gap. In our tests on 80 compounds of Cu or Ag, HSE06 missed the measured gap by 0.35 eV on average, and was usually too narrow.", "Coordinates of k are in the reciprocal axes of the conventional cell.", "The remaining notes are on the crystal's structure and ground state.", "r²SCAN+rVV10 puts Cu's and Ag's filled d levels too high, so such a compound's gap is typically 0.6 to 1.1 eV too narrow, and can close."], "caution": "Some of these results are doubtful; see the notes after them.", "structure": {"cell": {"a": 7.004, "b": 7.204, "c": 8.172}, "sites": [["Ag", "4i", 0, 0, 0.3116], ["Ba", "2b", 0.5, 0, 0], ["Si", "2d", 0, 0.5, 0], ["Se", "8k", 0.1869, 0.3115, 0.8436]], "relaxed_in": "r²SCAN+rVV10", "starting_structure": "a calculated one, made by putting other elements into a structure from the Materials Project or the Crystallography Open Database and relaxing it with the learned potential PET-OMat"}, "values": {"refractive_index_at_long_wavelengths": 2.56, "electronic_permittivity": 6.55, "refractive_index_at_589_nm": 2.77, "refractive_index_at_589_nm_by_polarisation": {"along a": 2.86, "along b": 2.82, "along c": 2.63}, "birefringence_at_long_wavelengths": 0.165, "birefringence_at_589_nm": 0.229, "abbe_number": null, "onset_of_direct_absorption_at_1_per_μm_eV": 2.58, "onset_above_band_gap_eV": 1.36, "onset_of_direct_absorption_at_10_per_μm_eV": 3.18, "direct_absorption_at_589_nm_per_μm": 0.27, "efficiency_of_an_ideal_solar_cell_0.5_μm_thick_by_direct_absorption_percent": 7.9}, "ground_state": {"method": "r²SCAN+rVV10", "program": "dft", "energy_above_hull_meV_per_atom": 0, "magnetic_order": "none"}, "notes_on_the_results": {"notes": ["Every transition is moved up by 0.49 eV, which makes the least direct gap 1.44 eV, as in HSE06. The band gap in HSE06 is 1.22 eV, and without phonons nothing is absorbed between the two.", "The transition across r²SCAN+rVV10's least direct gap, at the zone-boundary point k = (0, 0, 1), is weak: its Kane energy 2|p|²/m is 0.07 eV, as a mean over polarisations (0.00 along a, 0.00 along b and 0.22 along c). The first transition at that point whose mean Kane energy is 1 eV or more lies 1.54 eV higher.", "Direct absorption that is under 1 per μm, but can still matter in a thick piece, begins at the least direct gap of 1.44 eV.", "Some polarisation reaches 1 per μm at 2.41 eV, and at 2.85 eV all of them do, a spread of 0.44 eV. By axis, it is first reached at 2.41 eV along a, 2.85 eV along b and 2.66 eV along c.", "Up to 8 eV, the mean ε₂, smoothed, has peaks of 10 at 4.8 eV and 8.9 at 5.9 eV.", "Light of 589 nm lies above the direct gap, so the index there is the real part of a complex one, which we haven't tested and which can change fast with the wavelength. The mean index rises by 0.2051 from 656 to 486 nm, for an Abbe number of 8.7, which doesn't count, since the crystal absorbs at or near those wavelengths.", "Sunlight (AM1.5G) offers 39.0 mA/cm² above the band gap of 1.22 eV, of which a film 500 nm thick on a mirror, with no reflection at its front, absorbs 9.7 by direct transitions. With only the radiative loss of a perfect absorber with that gap, a film's efficiency would be 7.9%."]}, "run_times": {"this_property": ["HSE06 single point with band energies (8 atoms, 96 k-points, bands at 1 k-point): 56 s on 16 vCPUs (AMD EPYC).", "HSE06 single point (8 atoms, 96 k-points): 16 min on 16 vCPUs (AMD EPYC).", "r²SCAN+rVV10 single point with independent-particle optics, 2 runs (8 atoms, 192 k-points): 32 s (1 k-point for the optics, 18 empty bands) and 17 min (43 empty bands) on 4 vCPUs (AMD EPYC).", "Together these used 5.8 vCPU-hours."]}}